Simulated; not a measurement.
{"formula": "Ba3P2", "space_group": "I-42d", "property": "electric field gradients and quadrupole couplings", "method": {"name": "r²SCAN+rVV10", "program": "dft", "known_error": "In our tests on 74 crystals, 83 quadrupole couplings of various elements lay typically 10% from the measured ones, and within 25% four times in five, though small ones can be far off."}, "notes": ["The gradients are for atoms at rest. Vzz is the tensor's principal value of largest size. A coupling is the size of eQVzz/h, for the isotope's tabulated quadrupole moment Q (Stone, IAEA, INDC(NDS)-0833, 2021). A site's number counts its element's sites in the structure's order."], "caution": "The crystal's structure or ground state is in some doubt; see the notes after the results.", "values": {"sites": {"Ba1": {"Vzz_1e21_V_per_m2": -5.37, "asymmetry": 0.61, "Vzz_axis": "at 64° to its shortest bond (to P)", "isotope": "137Ba", "quadrupole_coupling_size_MHz": 30.7, "highest_NQR_line_MHz": 16.2}, "Ba2": {"Vzz_1e21_V_per_m2": 12.3, "asymmetry": 0.4, "Vzz_axis": "at 20° to its shortest bond (to P)", "isotope": "137Ba", "quadrupole_coupling_size_MHz": 70.0, "highest_NQR_line_MHz": 35.9}, "Ba3": {"Vzz_1e21_V_per_m2": 16.2, "asymmetry": 0.73, "Vzz_axis": "at 89° to its shortest bond (to P)", "isotope": "137Ba", "quadrupole_coupling_size_MHz": 92.3, "highest_NQR_line_MHz": 50.0}, "P1": {"Vzz_1e21_V_per_m2": 2.0, "asymmetry": 0.27}, "P2": {"Vzz_1e21_V_per_m2": -1.99, "asymmetry": 0.61}, "P3": {"Vzz_1e21_V_per_m2": 2.31, "asymmetry": 0.69}}}, "structure": {"cell": {"a": 9.775, "c": 29.275}, "sites": [["Ba", "16e", 0.0633, 0.1862, 0.0653], ["Ba", "16e", 0.0692, 0.188, 0.3909], ["Ba", "16e", 0.0851, 0.1622, 0.7319], ["P", "8c", 0, 0, 0.1652], ["P", "8d", 0.3783, 0.25, 0.125], ["P", "16e", 0.138, 0.2399, 0.2885]], "relaxed_in": "r²SCAN+rVV10", "starting_structure": "a calculated one from the Materials Project"}, "ground_state": {"method": "r²SCAN+rVV10", "program": "dft", "energy_above_hull_meV_per_atom": 0, "magnetic_order": "none"}, "notes_on_the_results": {"notes": ["The remaining notes are on the crystal's structure and ground state.", "Learned potentials relaxed some other structures of this formula and put them higher, and DFT didn't calculate them, so one may still be lower.", "In r²SCAN+rVV10, a gap as narrow as this crystal's is often half the real one, or less."]}, "run_times": {"this_property": ["r²SCAN+rVV10 single point with electric field gradients (40 atoms, 32 k-points): 57 s on 16 vCPUs (AMD EPYC)."]}}